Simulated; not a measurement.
{"material": "amorphous Mg₀.₆Si₀.₄O₁.₂N₀.₁₃ on 4H-SiC", "family": "amorphous insulators on GaN and silicon carbide", "design": {"channel": "4H-SiC", "host": "Mg", "guest": "Si", "share": 0.4, "nitrogen": 0.1}, "what": "one periodic stack of amorphous Mg₀.₆Si₀.₄O₁.₂N₀.₁₃ and 4H-SiC(0001), with two interfaces", "formula": "Mg30C120H24N8O70Si140", "method": "Quenched from the melt with the learned potential PET-MAD, and partly relaxed in r²SCAN with the channel's inner planes held. The barriers use this stack's line-up, HSE06 edges for the channel, and dielectric-dependent PBE0 edges for the vibrating glass. The channel is two mirrored halves, whose backs are capped with hydrogen and face each other across a gap.", "check_against_measurements": {"summary": "Barriers for holes were compared with 18 photoemission values from three groups, mostly of simple oxides on GaN. A change of insulator within one group's values was 0.63 eV off, against 1.03 eV for predicting no change, but among the metal oxides alone it was hardly better than predicting no change. Barriers for electrons failed the same check (1.6 eV off, no better than no change), and oxynitrides, the interface's own dipole and the other properties are unchecked.", "properties": {"barrier for holes": {"bar": "missed, with an error in a change of 0.63 eV, where 0.5 was allowed and predicting no change gives 1.03", "least_change_taken_as_resolved": "0.65 eV"}}, "failed": {"barrier for electrons": "an error in a change of 1.63 eV, against a bar of 0.50 and 1.60 for predicting no change"}}, "known_limit": "Against 12 measured cases on GaN and SiC, ten of this method's conduction edges were within about 0.8 eV, as often high as low. MgO's was about 3 eV too low, and that of an oxide of Al and Ti 1.5 eV too high. So a change in the barrier for electrons between insulators was no better than predicting none.", "caveats": ["By our own rule, a cell is partly crystallised if its cations' strongest Bragg peak is over half a perfect crystal's. Glassy ones have 0.15 to 0.4 of it, and some lie between.", "The hybrid's gaps of these glasses can miss those of real films by about 2 eV either way. Silica's is 9.9 eV against a measured 8.9 (Afanas'ev and Stesmans, 2000), and MgO's barriers on GaN are 2.3 eV for holes and 0.1 for electrons, against a measured 1.2 and 2.8 (Supardan and colleagues, 2019)."], "why_null": "On GaN, this method put the conduction edge about 3 eV too low for MgO, and 1.5 eV too high for an oxide of Al and Ti, so it gives no barrier for electrons for insulators like those.", "quench_ps": 13.8, "partly_crystallised": false, "strongest_bragg_peak_of_the_cations": 0.22, "barriers_ev": {"electrons": null, "holes": 2.784}, "r2scan_gap_at_one_k_point_ev": 2.707, "largest_force_left_ev_angstrom": 0.148, "structure_from_learned_potential": {"lattice_angstrom": [[9.228, 5.328, 0.0], [-9.228, 5.328, 0.0], [0.0, 0.0, 46.345]], "sites_fractional": [["Si", 0.0007, 0.5043, 0.5916], ["Si", 0.1633, 0.8369, 0.5926], ["Si", 0.9978, 0.0023, 0.5903], ["Si", 0.1611, 0.3301, 0.5907], ["Si", 0.3306, 0.6725, 0.5889], ["Si", 0.3392, 0.1745, 0.591], ["Si", 0.4972, 0.5075, 0.5908], ["Si", 0.6607, 0.8359, 0.592], ["Si", 0.4988, 0.0025, 0.5898], ["Si", 0.6658, 0.344, 0.5915], ["Si", 0.8308, 0.6718, 0.5922], ["Si", 0.8272, 0.1756, 0.5938], ["C", 0.1647, 0.6719, 0.5773], ["C", 0.3317, 0.0031, 0.5784], ["C", 0.1668, 0.1679, 0.5778], ["C", 0.3264, 0.5007, 0.5782], ["C", 0.4985, 0.8365, 0.5762], ["C", 0.4999, 0.3415, 0.577], ["C", 0.6652, 0.6723, 0.5778], ["C", 0.8299, 0.0054, 0.5798], ["C", 0.6631, 0.1727, 0.5781], ["C", 0.8343, 0.5061, 0.5781], ["C", 0.9978, 0.8368, 0.578], ["C", 0.9971, 0.3339, 0.5783], ["Si", 0.166, 0.6677, 0.5368], ["Si", 0.3329, 0.0003, 0.5372], ["Si", 0.1668, 0.1668, 0.5367], ["Si", 0.3317, 0.4996, 0.5368], ["Si", 0.5, 0.8339, 0.5362], ["Si", 0.5004, 0.3348, 0.5368], ["Si", 0.6667, 0.6678, 0.5371], ["Si", 0.8323, 0.0009, 0.5377], ["Si", 0.6664, 0.1679, 0.5372], ["Si", 0.8335, 0.5012, 0.5373], ["Si", 0.9995, 0.8335, 0.5371], ["Si", 0.9992, 0.3331, 0.5373], ["C", 0.1667, 0.5, 0.5235], ["C", 0.3333, 0.8333, 0.5235], ["C", 0.1667, 1.0, 0.5235], ["C", 0.3333, 0.3333, 0.5235], ["C", 0.5, 0.6667, 0.5235], ["C", 0.5, 0.1667, 0.5235], ["C", 0.6667, 0.5, 0.5235], ["C", 0.8333, 0.8333, 0.5235], ["C", 0.6667, 1.0, 0.5235], ["C", 0.8333, 0.3333, 0.5235], ["C", 0.0, 0.6667, 0.5235], ["C", 0.0, 0.1667, 0.5235], ["Si", 0.1667, 0.5, 0.4826], ["Si", 0.3333, 0.8333, 0.4826], ["Si", 0.1667, 1.0, 0.4826], ["Si", 0.3333, 0.3333, 0.4826], ["Si", 0.5, 0.6667, 0.4826], ["Si", 0.5, 0.1667, 0.4826], ["Si", 0.6667, 0.5, 0.4826], ["Si", 0.8333, 0.8333, 0.4826], ["Si", 0.6667, 1.0, 0.4826], ["Si", 0.8333, 0.3333, 0.4826], ["Si", 0.0, 0.6667, 0.4826], ["Si", 0.0, 0.1667, 0.4826], ["C", 0.1667, 0.6667, 0.469], ["C", 0.3333, 0.0, 0.469], ["C", 0.1667, 0.1667, 0.469], ["C", 0.3333, 0.5, 0.469], ["C", 0.5, 0.8333, 0.469], ["C", 0.5, 0.3333, 0.469], ["C", 0.6667, 0.6667, 0.469], ["C", 0.8333, 0.0, 0.469], ["C", 0.6667, 0.1667, 0.469], ["C", 0.8333, 0.5, 0.469], ["C", 0.0, 0.8333, 0.469], ["C", 0.0, 0.3333, 0.469], ["Si", 0.1667, 0.6667, 0.4283], ["Si", 0.3333, 0.0, 0.4283], ["Si", 0.1667, 0.1667, 0.4283], ["Si", 0.3333, 0.5, 0.4283], ["Si", 0.5, 0.8333, 0.4283], ["Si", 0.5, 0.3333, 0.4283], ["Si", 0.6667, 0.6667, 0.4283], ["Si", 0.8333, 0.0, 0.4283], ["Si", 0.6667, 0.1667, 0.4283], ["Si", 0.8333, 0.5, 0.4283], ["Si", 0.0, 0.8333, 0.4283], ["Si", 0.0, 0.3333, 0.4283], ["C", 1.0, 0.5, 0.4149], ["C", 0.1667, 0.8333, 0.4149], ["C", 0.0, 0.0, 0.4149], ["C", 0.1667, 0.3333, 0.4149], ["C", 0.3333, 0.6667, 0.4149], ["C", 0.3333, 0.1667, 0.4149], ["C", 0.5, 0.5, 0.4149], ["C", 0.6667, 0.8333, 0.4149], ["C", 0.5, 1.0, 0.4149], ["C", 0.6667, 0.3333, 0.4149], ["C", 0.8333, 0.6667, 0.4149], ["C", 0.8333, 0.1667, 0.4149], ["Si", 1.0, 0.5, 0.374], ["Si", 0.1667, 0.8333, 0.374], ["Si", 0.0, 0.0, 0.374], ["Si", 0.1667, 0.3333, 0.374], ["Si", 0.3333, 0.6667, 0.374], ["Si", 0.3333, 0.1667, 0.374], ["Si", 0.5, 0.5, 0.374], ["Si", 0.6667, 0.8333, 0.374], ["Si", 0.5, 1.0, 0.374], ["Si", 0.6667, 0.3333, 0.374], ["Si", 0.8333, 0.6667, 0.374], ["Si", 0.8333, 0.1667, 0.374], ["C", 0.1667, 0.6667, 0.3604], ["C", 0.3333, 0.0, 0.3604], ["C", 0.1667, 0.1667, 0.3604], ["C", 0.3333, 0.5, 0.3604], ["C", 0.5, 0.8333, 0.3604], ["C", 0.5, 0.3333, 0.3604], ["C", 0.6667, 0.6667, 0.3604], ["C", 0.8333, 0.0, 0.3604], ["C", 0.6667, 0.1667, 0.3604], ["C", 0.8333, 0.5, 0.3604], ["C", 0.0, 0.8333, 0.3604], ["C", 0.0, 0.3333, 0.3604], ["H", 0.1667, 0.6667, 0.3373], ["H", 0.3333, 0.0, 0.3373], ["H", 0.1667, 0.1667, 0.3373], ["H", 0.3333, 0.5, 0.3373], ["H", 0.5, 0.8333, 0.3373], ["H", 0.5, 0.3333, 0.3373], ["H", 0.6667, 0.6667, 0.3373], ["H", 0.8333, 0.0, 0.3373], ["H", 0.6667, 0.1667, 0.3373], ["H", 0.8333, 0.5, 0.3373], ["H", 0.0, 0.8333, 0.3373], ["H", 0.0, 0.3333, 0.3373], ["Si", 0.0041, 0.51, 0.9997], ["Si", 0.1788, 0.8397, 0.9987], ["Si", 0.0063, 0.9959, 0.9998], ["Si", 0.1666, 0.3347, 0.9993], ["Si", 0.3396, 0.6702, 0.0016], ["Si", 0.3438, 0.1745, 0.9979], ["Si", 0.5029, 0.5039, 0.9999], ["Si", 0.6701, 0.8366, 0.0017], ["Si", 0.5034, 0.0024, 0.0009], ["Si", 0.669, 0.3378, 0.9988], ["Si", 0.8344, 0.6722, 0.0011], ["Si", 0.8378, 0.1711, 0.9986], ["C", 0.1725, 0.6705, 0.0134], ["C", 0.3394, 0.0065, 0.0133], ["C", 0.1703, 0.1678, 0.0119], ["C", 0.334, 0.5009, 0.0134], ["C", 0.5034, 0.8368, 0.015], ["C", 0.5048, 0.3387, 0.0135], ["C", 0.6678, 0.6699, 0.0144], ["C", 0.8402, 0.0037, 0.0126], ["C", 0.6705, 0.1699, 0.0125], ["C", 0.8353, 0.5041, 0.0131], ["C", 0.0067, 0.8336, 0.0137], ["C", 0.0015, 0.339, 0.0127], ["Si", 0.1674, 0.6671, 0.0544], ["Si", 0.3342, 0.0014, 0.0541], ["Si", 0.1674, 0.1667, 0.0536], ["Si", 0.3331, 0.4998, 0.0543], ["Si", 0.5002, 0.8338, 0.0552], ["Si", 0.5007, 0.334, 0.054], ["Si", 0.6666, 0.6668, 0.0548], ["Si", 0.8349, 0.001, 0.054], ["Si", 0.6673, 0.1674, 0.0539], ["Si", 0.8334, 0.5004, 0.0541], ["Si", 0.0015, 0.8336, 0.0544], ["Si", 0.0001, 0.3345, 0.0539], ["C", 0.1667, 0.5, 0.0678], ["C", 0.3333, 0.8333, 0.0678], ["C", 0.1667, 1.0, 0.0678], ["C", 0.3333, 0.3333, 0.0678], ["C", 0.5, 0.6667, 0.0678], ["C", 0.5, 0.1667, 0.0678], ["C", 0.6667, 0.5, 0.0678], ["C", 0.8333, 0.8333, 0.0678], ["C", 0.6667, 1.0, 0.0678], ["C", 0.8333, 0.3333, 0.0678], ["C", 0.0, 0.6667, 0.0678], ["C", 0.0, 0.1667, 0.0678], ["Si", 0.1667, 0.5, 0.1087], ["Si", 0.3333, 0.8333, 0.1087], ["Si", 0.1667, 1.0, 0.1087], ["Si", 0.3333, 0.3333, 0.1087], ["Si", 0.5, 0.6667, 0.1087], ["Si", 0.5, 0.1667, 0.1087], ["Si", 0.6667, 0.5, 0.1087], ["Si", 0.8333, 0.8333, 0.1087], ["Si", 0.6667, 1.0, 0.1087], ["Si", 0.8333, 0.3333, 0.1087], ["Si", 0.0, 0.6667, 0.1087], ["Si", 0.0, 0.1667, 0.1087], ["C", 0.1667, 0.6667, 0.1223], ["C", 0.3333, 0.0, 0.1223], ["C", 0.1667, 0.1667, 0.1223], ["C", 0.3333, 0.5, 0.1223], ["C", 0.5, 0.8333, 0.1223], ["C", 0.5, 0.3333, 0.1223], ["C", 0.6667, 0.6667, 0.1223], ["C", 0.8333, 0.0, 0.1223], ["C", 0.6667, 0.1667, 0.1223], ["C", 0.8333, 0.5, 0.1223], ["C", 0.0, 0.8333, 0.1223], ["C", 0.0, 0.3333, 0.1223], ["Si", 0.1667, 0.6667, 0.163], ["Si", 0.3333, 0.0, 0.163], ["Si", 0.1667, 0.1667, 0.163], ["Si", 0.3333, 0.5, 0.163], ["Si", 0.5, 0.8333, 0.163], ["Si", 0.5, 0.3333, 0.163], ["Si", 0.6667, 0.6667, 0.163], ["Si", 0.8333, 0.0, 0.163], ["Si", 0.6667, 0.1667, 0.163], ["Si", 0.8333, 0.5, 0.163], ["Si", 0.0, 0.8333, 0.163], ["Si", 0.0, 0.3333, 0.163], ["C", 1.0, 0.5, 0.1765], ["C", 0.1667, 0.8333, 0.1765], ["C", 0.0, 0.0, 0.1765], ["C", 0.1667, 0.3333, 0.1765], ["C", 0.3333, 0.6667, 0.1765], ["C", 0.3333, 0.1667, 0.1765], ["C", 0.5, 0.5, 0.1765], ["C", 0.6667, 0.8333, 0.1765], ["C", 0.5, 1.0, 0.1765], ["C", 0.6667, 0.3333, 0.1765], ["C", 0.8333, 0.6667, 0.1765], ["C", 0.8333, 0.1667, 0.1765], ["Si", 1.0, 0.5, 0.2173], ["Si", 0.1667, 0.8333, 0.2173], ["Si", 0.0, 0.0, 0.2173], ["Si", 0.1667, 0.3333, 0.2173], ["Si", 0.3333, 0.6667, 0.2173], ["Si", 0.3333, 0.1667, 0.2173], ["Si", 0.5, 0.5, 0.2173], ["Si", 0.6667, 0.8333, 0.2173], ["Si", 0.5, 1.0, 0.2173], ["Si", 0.6667, 0.3333, 0.2173], ["Si", 0.8333, 0.6667, 0.2173], ["Si", 0.8333, 0.1667, 0.2173], ["C", 0.1667, 0.6667, 0.2309], ["C", 0.3333, 0.0, 0.2309], ["C", 0.1667, 0.1667, 0.2309], ["C", 0.3333, 0.5, 0.2309], ["C", 0.5, 0.8333, 0.2309], ["C", 0.5, 0.3333, 0.2309], ["C", 0.6667, 0.6667, 0.2309], ["C", 0.8333, 0.0, 0.2309], ["C", 0.6667, 0.1667, 0.2309], ["C", 0.8333, 0.5, 0.2309], ["C", 0.0, 0.8333, 0.2309], ["C", 0.0, 0.3333, 0.2309], ["H", 0.1667, 0.6667, 0.254], ["H", 0.3333, 0.0, 0.254], ["H", 0.1667, 0.1667, 0.254], ["H", 0.3333, 0.5, 0.254], ["H", 0.5, 0.8333, 0.254], ["H", 0.5, 0.3333, 0.254], ["H", 0.6667, 0.6667, 0.254], ["H", 0.8333, 0.0, 0.254], ["H", 0.6667, 0.1667, 0.254], ["H", 0.8333, 0.5, 0.254], ["H", 0.0, 0.8333, 0.254], ["H", 0.0, 0.3333, 0.254], ["Mg", 0.8398, 0.7563, 0.7197], ["O", 0.7903, 0.8914, 0.8396], ["Si", 0.1576, 0.2443, 0.8356], ["N", 0.3015, 0.2175, 0.7529], ["Si", 0.9284, 0.0599, 0.6996], ["O", 0.4315, 0.38, 0.6718], ["Si", 0.4726, 0.2729, 0.7631], ["Mg", 0.926, 0.2115, 0.884], ["O", 0.4474, 0.5985, 0.7157], ["O", 0.291, 0.1225, 0.9042], ["O", 0.3678, 0.393, 0.9147], ["O", 0.0071, 0.0088, 0.6269], ["O", 0.079, 0.1799, 0.7163], ["O", 0.0953, 0.8429, 0.8303], ["O", 0.4069, 0.5899, 0.7709], ["Mg", 0.4049, 0.6608, 0.81], ["N", 0.556, 0.6223, 0.8208], ["O", 0.2698, 0.2829, 0.8637], ["Si", 0.8751, 0.5476, 0.6923], ["O", 0.2579, 0.3969, 0.8183], ["O", 0.9088, 0.3512, 0.9051], ["Mg", 0.6373, 0.1884, 0.6479], ["O", 0.4626, 0.8313, 0.7414], ["O", 0.3441, 0.6926, 0.625], ["O", 0.5015, 0.978, 0.9647], ["O", 0.5817, 0.4275, 0.7467], ["O", 0.8912, 0.374, 0.7537], ["Mg", 0.9763, 0.3615, 0.6564], ["Si", 0.8047, 0.95, 0.7537], ["Mg", 0.8125, 0.0653, 0.821], ["O", 0.1338, 0.5647, 0.7343], ["Mg", 0.5761, 0.2444, 0.8206], ["O", 0.5158, 0.8359, 0.9182], ["O", 0.6606, 0.3558, 0.6265], ["Si", 0.2468, 0.246, 0.8996], ["Mg", 0.6307, 0.5787, 0.7812], ["O", 0.0788, 0.1948, 0.9058], ["O", 0.1558, 0.3039, 0.6282], ["Mg", 0.6498, 0.5161, 0.6474], ["O", 0.0882, 0.2602, 0.7663], ["O", 0.1813, 0.508, 0.6723], ["O", 0.1977, 0.1306, 0.6678], ["O", 0.5145, 0.0759, 0.905], ["Mg", 0.5764, 0.9342, 0.7063], ["Si", 0.7215, 0.5012, 0.8737], ["O", 0.818, 0.1987, 0.6284], ["N", 0.6863, 0.7639, 0.7497], ["O", 0.3684, 0.685, 0.9648], ["O", 0.631, 0.8359, 0.6273], ["O", 0.8233, 0.6792, 0.6273], ["O", 0.0051, 0.5352, 0.9636], ["O", 0.4297, 0.8536, 0.8077], ["O", 0.8255, 0.6924, 0.9663], ["O", 0.4867, 0.8894, 0.8636], ["Mg", 0.4487, 0.4224, 0.8355], ["O", 0.9656, 0.1591, 0.669], ["O", 0.4968, 0.5076, 0.9651], ["O", 0.848, 0.1798, 0.9632], ["O", 0.2394, 0.9598, 0.7854], ["Si", 0.5027, 0.6985, 0.7449], ["O", 0.8198, 0.6925, 0.807], ["O", 0.0181, 0.5066, 0.6259], ["Mg", 0.2928, 0.645, 0.7031], ["Si", 0.2289, 0.9946, 0.8196], ["Si", 0.9903, 0.55, 0.7509], ["Si", 0.4875, 0.9715, 0.8338], ["Si", 0.5693, 0.9679, 0.8942], ["O", 0.4925, 0.5211, 0.6254], ["O", 0.689, 0.4593, 0.9067], ["Mg", 0.7818, 0.8672, 0.8824], ["Si", 0.1197, 0.1411, 0.7495], ["Si", 0.3755, 0.2121, 0.6611], ["O", 0.9147, 0.9078, 0.6892], ["O", 0.5386, 0.1577, 0.7638], ["N", 0.1983, 0.8416, 0.9625], ["N", 0.4431, 0.8185, 0.6757], ["O", 0.9947, 0.2062, 0.8432], ["O", 0.3558, 0.1892, 0.6258], ["N", 0.9756, 0.9628, 0.7547], ["O", 0.7301, 0.5687, 0.6887], ["O", 0.7692, 0.0359, 0.7789], ["O", 0.1522, 0.8296, 0.6275], ["Mg", 0.1588, 0.6688, 0.6501], ["O", 0.5011, 0.3438, 0.7969], ["Mg", 0.9615, 0.6443, 0.8242], ["Si", 0.5124, 0.8378, 0.9528], ["O", 0.9914, 0.7314, 0.925], ["Mg", 0.3991, 0.937, 0.771], ["Mg", 0.8285, 0.3365, 0.942], ["O", 0.3681, 0.1845, 0.9633], ["Mg", 0.3246, 0.4931, 0.9443], ["N", 0.3921, 0.0626, 0.8369], ["Mg", 0.9965, 0.5457, 0.8937], ["Mg", 0.5278, 0.4662, 0.7089], ["Mg", 0.9853, 0.8231, 0.6523], ["Mg", 0.4454, 0.1654, 0.8771], ["O", 0.8496, 0.872, 0.9192], ["O", 0.4797, 0.1601, 0.6738], ["O", 0.7395, 0.0293, 0.8881], ["O", 0.5053, 0.989, 0.6259], ["Mg", 0.0009, 0.1511, 0.9446], ["O", 0.1691, 0.1136, 0.8197], ["O", 0.6744, 0.3437, 0.9636], ["Si", 0.7231, 0.7216, 0.8318], ["O", 0.8776, 0.5306, 0.8596], ["Si", 0.1044, 0.6908, 0.943], ["Si", 0.9174, 0.8163, 0.9423], ["Si", 0.0854, 0.1511, 0.6478], ["Mg", 0.2878, 0.3806, 0.7775], ["Mg", 0.7366, 0.1792, 0.757], ["O", 0.6523, 0.1096, 0.8269], ["O", 0.17, 0.6423, 0.9173], ["Mg", 0.0196, 0.8366, 0.783], ["O", 0.01, 0.6798, 0.6756], ["N", 0.7888, 0.0426, 0.7215], ["Mg", 0.3471, 0.0298, 0.9377], ["O", 0.5856, 0.3663, 0.855], ["O", 0.0029, 0.9755, 0.9633], ["O", 0.8498, 0.3899, 0.6845], ["O", 0.0118, 0.6399, 0.7804], ["O", 0.6536, 0.8408, 0.9662], ["Mg", 0.3318, 0.4847, 0.6524], ["Si", 0.4877, 0.8365, 0.6417], ["Mg", 0.0448, 0.347, 0.7333], ["O", 0.9088, 0.6068, 0.7274], ["O", 0.7333, 0.661, 0.8654], ["O", 0.1606, 0.3327, 0.9641], ["Mg", 0.5402, 0.3887, 0.939]]}, "structure_after_r2scan": {"lattice_angstrom": [[9.228, 5.328, 0.0], [-9.228, 5.328, 0.0], [0.0, 0.0, 46.345]], "sites_fractional": [["Si", 0.0012, 0.4995, 0.5914], ["Si", 0.1637, 0.8314, 0.5928], ["Si", 0.998, 0.9969, 0.5902], ["Si", 0.1606, 0.3247, 0.5906], ["Si", 0.3313, 0.6684, 0.589], ["Si", 0.3392, 0.1693, 0.5905], ["Si", 0.4981, 0.5031, 0.5905], ["Si", 0.6616, 0.8316, 0.5918], ["Si", 0.4991, 0.9977, 0.5909], ["Si", 0.6656, 0.3379, 0.5917], ["Si", 0.8306, 0.6665, 0.5921], ["Si", 0.8284, 0.1701, 0.5936], ["C", 0.1652, 0.6677, 0.5773], ["C", 0.3322, 0.9985, 0.5786], ["C", 0.1669, 0.1636, 0.5777], ["C", 0.3266, 0.4965, 0.5784], ["C", 0.499, 0.833, 0.5764], ["C", 0.5003, 0.3371, 0.577], ["C", 0.6657, 0.6685, 0.5776], ["C", 0.8309, 0.0011, 0.5797], ["C", 0.6633, 0.1676, 0.5785], ["C", 0.8343, 0.5013, 0.5782], ["C", 0.9981, 0.8321, 0.5781], ["C", 0.9976, 0.3299, 0.5781], ["Si", 0.1661, 0.6671, 0.5369], ["Si", 0.3331, 0.9993, 0.5374], ["Si", 0.1668, 0.1661, 0.5368], ["Si", 0.3315, 0.4988, 0.5369], ["Si", 0.5, 0.8335, 0.5364], ["Si", 0.5006, 0.3342, 0.5368], ["Si", 0.6669, 0.6672, 0.5371], ["Si", 0.8324, 0.0001, 0.5377], ["Si", 0.6661, 0.167, 0.5375], ["Si", 0.8335, 0.5003, 0.5374], ["Si", 0.9996, 0.8326, 0.5372], ["Si", 0.9993, 0.3324, 0.5372], ["C", 0.1667, 0.5, 0.5235], ["C", 0.3333, 0.8333, 0.5235], ["C", 0.1667, 1.0, 0.5235], ["C", 0.3333, 0.3333, 0.5235], ["C", 0.5, 0.6667, 0.5235], ["C", 0.5, 0.1667, 0.5235], ["C", 0.6667, 0.5, 0.5235], ["C", 0.8333, 0.8333, 0.5235], ["C", 0.6667, 1.0, 0.5235], ["C", 0.8333, 0.3333, 0.5235], ["C", 0.0, 0.6667, 0.5235], ["C", 0.0, 0.1667, 0.5235], ["Si", 0.1667, 0.5, 0.4826], ["Si", 0.3333, 0.8333, 0.4826], ["Si", 0.1667, 1.0, 0.4826], ["Si", 0.3333, 0.3333, 0.4826], ["Si", 0.5, 0.6667, 0.4826], ["Si", 0.5, 0.1667, 0.4826], ["Si", 0.6667, 0.5, 0.4826], ["Si", 0.8333, 0.8333, 0.4826], ["Si", 0.6667, 1.0, 0.4826], ["Si", 0.8333, 0.3333, 0.4826], ["Si", 0.0, 0.6667, 0.4826], ["Si", 0.0, 0.1667, 0.4826], ["C", 0.1667, 0.6667, 0.469], ["C", 0.3333, 0.0, 0.469], ["C", 0.1667, 0.1667, 0.469], ["C", 0.3333, 0.5, 0.469], ["C", 0.5, 0.8333, 0.469], ["C", 0.5, 0.3333, 0.469], ["C", 0.6667, 0.6667, 0.469], ["C", 0.8333, 0.0, 0.469], ["C", 0.6667, 0.1667, 0.469], ["C", 0.8333, 0.5, 0.469], ["C", 0.0, 0.8333, 0.469], ["C", 0.0, 0.3333, 0.469], ["Si", 0.1667, 0.6667, 0.4283], ["Si", 0.3333, 0.0, 0.4283], ["Si", 0.1667, 0.1667, 0.4283], ["Si", 0.3333, 0.5, 0.4283], ["Si", 0.5, 0.8333, 0.4283], ["Si", 0.5, 0.3333, 0.4283], ["Si", 0.6667, 0.6667, 0.4283], ["Si", 0.8333, 0.0, 0.4283], ["Si", 0.6667, 0.1667, 0.4283], ["Si", 0.8333, 0.5, 0.4283], ["Si", 0.0, 0.8333, 0.4283], ["Si", 0.0, 0.3333, 0.4283], ["C", 1.0, 0.5, 0.4149], ["C", 0.1667, 0.8333, 0.4149], ["C", 0.0, 0.0, 0.4149], ["C", 0.1667, 0.3333, 0.4149], ["C", 0.3333, 0.6667, 0.4149], ["C", 0.3333, 0.1667, 0.4149], ["C", 0.5, 0.5, 0.4149], ["C", 0.6667, 0.8333, 0.4149], ["C", 0.5, 1.0, 0.4149], ["C", 0.6667, 0.3333, 0.4149], ["C", 0.8333, 0.6667, 0.4149], ["C", 0.8333, 0.1667, 0.4149], ["Si", 1.0, 0.5, 0.374], ["Si", 0.1667, 0.8333, 0.374], ["Si", 0.0, 0.0, 0.374], ["Si", 0.1667, 0.3333, 0.374], ["Si", 0.3333, 0.6667, 0.374], ["Si", 0.3333, 0.1667, 0.374], ["Si", 0.5, 0.5, 0.374], ["Si", 0.6667, 0.8333, 0.374], ["Si", 0.5, 1.0, 0.374], ["Si", 0.6667, 0.3333, 0.374], ["Si", 0.8333, 0.6667, 0.374], ["Si", 0.8333, 0.1667, 0.374], ["C", 0.1667, 0.6667, 0.3604], ["C", 0.3333, 0.0, 0.3604], ["C", 0.1667, 0.1667, 0.3604], ["C", 0.3333, 0.5, 0.3604], ["C", 0.5, 0.8333, 0.3604], ["C", 0.5, 0.3333, 0.3604], ["C", 0.6667, 0.6667, 0.3604], ["C", 0.8333, 0.0, 0.3604], ["C", 0.6667, 0.1667, 0.3604], ["C", 0.8333, 0.5, 0.3604], ["C", 0.0, 0.8333, 0.3604], ["C", 0.0, 0.3333, 0.3604], ["H", 0.1667, 0.6667, 0.3373], ["H", 0.3333, 0.0, 0.3373], ["H", 0.1667, 0.1667, 0.3373], ["H", 0.3333, 0.5, 0.3373], ["H", 0.5, 0.8333, 0.3373], ["H", 0.5, 0.3333, 0.3373], ["H", 0.6667, 0.6667, 0.3373], ["H", 0.8333, 0.0, 0.3373], ["H", 0.6667, 0.1667, 0.3373], ["H", 0.8333, 0.5, 0.3373], ["H", 0.0, 0.8333, 0.3373], ["H", 0.0, 0.3333, 0.3373], ["Si", 0.9998, 0.5051, 0.9992], ["Si", 0.1731, 0.8315, 0.9992], ["Si", 1.0, 0.9917, 0.9989], ["Si", 0.165, 0.3336, 0.9992], ["Si", 0.336, 0.6664, 0.0017], ["Si", 0.3368, 0.1691, 0.9994], ["Si", 0.501, 0.5012, 0.0005], ["Si", 0.6683, 0.834, 0.0024], ["Si", 0.5007, 0.9987, 0.0011], ["Si", 0.6661, 0.331, 0.9982], ["Si", 0.8312, 0.667, 0.0015], ["Si", 0.8333, 0.1664, 0.9985], ["C", 0.1688, 0.6648, 0.0138], ["C", 0.3355, 0.0015, 0.0133], ["C", 0.1654, 0.1646, 0.0118], ["C", 0.3325, 0.4986, 0.0136], ["C", 0.5002, 0.8335, 0.015], ["C", 0.5024, 0.3346, 0.0134], ["C", 0.6657, 0.6669, 0.0148], ["C", 0.8373, 0.0009, 0.013], ["C", 0.6671, 0.1656, 0.0128], ["C", 0.8311, 0.4985, 0.0129], ["C", 0.0034, 0.8307, 0.0136], ["C", 0.9988, 0.3352, 0.0123], ["Si", 0.1667, 0.6659, 0.0544], ["Si", 0.3336, 0.0003, 0.0541], ["Si", 0.166, 0.1659, 0.0535], ["Si", 0.3327, 0.4994, 0.0544], ["Si", 0.4996, 0.8333, 0.0552], ["Si", 0.5008, 0.3336, 0.054], ["Si", 0.6662, 0.6663, 0.0549], ["Si", 0.8347, 0.0006, 0.054], ["Si", 0.6667, 0.1668, 0.0539], ["Si", 0.8325, 0.4992, 0.0539], ["Si", 0.001, 0.8331, 0.0542], ["Si", 0.9996, 0.3339, 0.0536], ["C", 0.1667, 0.5, 0.0678], ["C", 0.3333, 0.8333, 0.0678], ["C", 0.1667, 1.0, 0.0678], ["C", 0.3333, 0.3333, 0.0678], ["C", 0.5, 0.6667, 0.0678], ["C", 0.5, 0.1667, 0.0678], ["C", 0.6667, 0.5, 0.0678], ["C", 0.8333, 0.8333, 0.0678], ["C", 0.6667, 1.0, 0.0678], ["C", 0.8333, 0.3333, 0.0678], ["C", 0.0, 0.6667, 0.0678], ["C", 0.0, 0.1667, 0.0678], ["Si", 0.1667, 0.5, 0.1087], ["Si", 0.3333, 0.8333, 0.1087], ["Si", 0.1667, 1.0, 0.1087], ["Si", 0.3333, 0.3333, 0.1087], ["Si", 0.5, 0.6667, 0.1087], ["Si", 0.5, 0.1667, 0.1087], ["Si", 0.6667, 0.5, 0.1087], ["Si", 0.8333, 0.8333, 0.1087], ["Si", 0.6667, 1.0, 0.1087], ["Si", 0.8333, 0.3333, 0.1087], ["Si", 0.0, 0.6667, 0.1087], ["Si", 0.0, 0.1667, 0.1087], ["C", 0.1667, 0.6667, 0.1223], ["C", 0.3333, 0.0, 0.1223], ["C", 0.1667, 0.1667, 0.1223], ["C", 0.3333, 0.5, 0.1223], ["C", 0.5, 0.8333, 0.1223], ["C", 0.5, 0.3333, 0.1223], ["C", 0.6667, 0.6667, 0.1223], ["C", 0.8333, 0.0, 0.1223], ["C", 0.6667, 0.1667, 0.1223], ["C", 0.8333, 0.5, 0.1223], ["C", 0.0, 0.8333, 0.1223], ["C", 0.0, 0.3333, 0.1223], ["Si", 0.1667, 0.6667, 0.163], ["Si", 0.3333, 0.0, 0.163], ["Si", 0.1667, 0.1667, 0.163], ["Si", 0.3333, 0.5, 0.163], ["Si", 0.5, 0.8333, 0.163], ["Si", 0.5, 0.3333, 0.163], ["Si", 0.6667, 0.6667, 0.163], ["Si", 0.8333, 0.0, 0.163], ["Si", 0.6667, 0.1667, 0.163], ["Si", 0.8333, 0.5, 0.163], ["Si", 0.0, 0.8333, 0.163], ["Si", 0.0, 0.3333, 0.163], ["C", 1.0, 0.5, 0.1765], ["C", 0.1667, 0.8333, 0.1765], ["C", 0.0, 0.0, 0.1765], ["C", 0.1667, 0.3333, 0.1765], ["C", 0.3333, 0.6667, 0.1765], ["C", 0.3333, 0.1667, 0.1765], ["C", 0.5, 0.5, 0.1765], ["C", 0.6667, 0.8333, 0.1765], ["C", 0.5, 1.0, 0.1765], ["C", 0.6667, 0.3333, 0.1765], ["C", 0.8333, 0.6667, 0.1765], ["C", 0.8333, 0.1667, 0.1765], ["Si", 1.0, 0.5, 0.2173], ["Si", 0.1667, 0.8333, 0.2173], ["Si", 0.0, 0.0, 0.2173], ["Si", 0.1667, 0.3333, 0.2173], ["Si", 0.3333, 0.6667, 0.2173], ["Si", 0.3333, 0.1667, 0.2173], ["Si", 0.5, 0.5, 0.2173], ["Si", 0.6667, 0.8333, 0.2173], ["Si", 0.5, 1.0, 0.2173], ["Si", 0.6667, 0.3333, 0.2173], ["Si", 0.8333, 0.6667, 0.2173], ["Si", 0.8333, 0.1667, 0.2173], ["C", 0.1667, 0.6667, 0.2309], ["C", 0.3333, 0.0, 0.2309], ["C", 0.1667, 0.1667, 0.2309], ["C", 0.3333, 0.5, 0.2309], ["C", 0.5, 0.8333, 0.2309], ["C", 0.5, 0.3333, 0.2309], ["C", 0.6667, 0.6667, 0.2309], ["C", 0.8333, 0.0, 0.2309], ["C", 0.6667, 0.1667, 0.2309], ["C", 0.8333, 0.5, 0.2309], ["C", 0.0, 0.8333, 0.2309], ["C", 0.0, 0.3333, 0.2309], ["H", 0.1667, 0.6667, 0.254], ["H", 0.3333, 0.0, 0.254], ["H", 0.1667, 0.1667, 0.254], ["H", 0.3333, 0.5, 0.254], ["H", 0.5, 0.8333, 0.254], ["H", 0.5, 0.3333, 0.254], ["H", 0.6667, 0.6667, 0.254], ["H", 0.8333, 0.0, 0.254], ["H", 0.6667, 0.1667, 0.254], ["H", 0.8333, 0.5, 0.254], ["H", 0.0, 0.8333, 0.254], ["H", 0.0, 0.3333, 0.254], ["Mg", 0.8517, 0.7236, 0.7185], ["O", 0.8145, 0.84, 0.8378], ["Si", 0.1713, 0.2038, 0.8356], ["N", 0.3101, 0.1634, 0.7504], ["Si", 0.9341, 0.0298, 0.6995], ["O", 0.4344, 0.3684, 0.6706], ["Si", 0.4798, 0.2235, 0.7615], ["Mg", 0.9403, 0.1564, 0.8828], ["O", 0.4514, 0.5607, 0.7151], ["O", 0.3331, 0.1133, 0.9062], ["O", 0.3714, 0.3735, 0.915], ["O", 0.0085, 0.9983, 0.6267], ["O", 0.0844, 0.1417, 0.7173], ["O", 0.0958, 0.799, 0.8282], ["O", 0.4189, 0.5356, 0.7706], ["Mg", 0.4095, 0.6027, 0.8101], ["N", 0.5701, 0.5775, 0.8213], ["O", 0.2835, 0.2423, 0.864], ["Si", 0.8742, 0.5157, 0.6906], ["O", 0.2708, 0.359, 0.8191], ["O", 0.9276, 0.282, 0.9102], ["Mg", 0.6621, 0.2002, 0.6514], ["O", 0.4694, 0.7854, 0.7426], ["O", 0.3451, 0.6874, 0.625], ["O", 0.499, 0.9745, 0.964], ["O", 0.588, 0.3788, 0.7455], ["O", 0.9035, 0.3274, 0.7529], ["Mg", 0.986, 0.3475, 0.6541], ["Si", 0.813, 0.904, 0.7539], ["Mg", 0.8171, 0.0116, 0.8221], ["O", 0.1448, 0.5226, 0.7339], ["Mg", 0.5782, 0.1902, 0.817], ["O", 0.5218, 0.8255, 0.9189], ["O", 0.6612, 0.348, 0.6267], ["Si", 0.2641, 0.2183, 0.9003], ["Mg", 0.6367, 0.5319, 0.7799], ["O", 0.0948, 0.1528, 0.9066], ["O", 0.151, 0.292, 0.6287], ["Mg", 0.6507, 0.508, 0.6469], ["O", 0.1057, 0.2114, 0.7682], ["O", 0.1841, 0.4928, 0.6713], ["O", 0.2017, 0.1192, 0.6675], ["O", 0.5912, 0.087, 0.9016], ["Mg", 0.5879, 0.8859, 0.7069], ["Si", 0.7509, 0.449, 0.87], ["O", 0.8245, 0.1896, 0.6285], ["N", 0.6927, 0.7191, 0.7493], ["O", 0.3688, 0.6805, 0.9648], ["O", 0.6339, 0.8292, 0.6272], ["O", 0.8231, 0.6705, 0.6272], ["O", 0.002, 0.5339, 0.964], ["O", 0.4265, 0.7956, 0.8092], ["O", 0.8201, 0.6802, 0.9668], ["O", 0.488, 0.8536, 0.8655], ["Mg", 0.4637, 0.3786, 0.8361], ["O", 0.9678, 0.1376, 0.6705], ["O", 0.4944, 0.5009, 0.9655], ["O", 0.8326, 0.1679, 0.9634], ["O", 0.2484, 0.914, 0.7847], ["Si", 0.5084, 0.6518, 0.745], ["O", 0.8281, 0.6332, 0.8048], ["O", 0.0203, 0.4988, 0.6257], ["Mg", 0.3, 0.6165, 0.7028], ["Si", 0.235, 0.9497, 0.8187], ["Si", 0.9979, 0.5039, 0.7493], ["Si", 0.4885, 0.9213, 0.834], ["Si", 0.5968, 0.943, 0.8926], ["O", 0.4956, 0.5158, 0.6251], ["O", 0.7532, 0.415, 0.9036], ["Mg", 0.8003, 0.8152, 0.8803], ["Si", 0.1291, 0.0925, 0.7491], ["Si", 0.3788, 0.201, 0.6601], ["O", 0.9211, 0.8797, 0.6882], ["O", 0.552, 0.1146, 0.7661], ["N", 0.1963, 0.826, 0.9634], ["N", 0.4494, 0.7949, 0.6761], ["O", 0.007, 0.1603, 0.8427], ["O", 0.3557, 0.181, 0.6252], ["N", 0.9832, 0.9148, 0.7537], ["O", 0.7328, 0.5423, 0.689], ["O", 0.7805, 0.9881, 0.7797], ["O", 0.153, 0.8192, 0.6277], ["Mg", 0.1629, 0.6566, 0.6498], ["O", 0.4964, 0.295, 0.7955], ["Mg", 0.9801, 0.5939, 0.8219], ["Si", 0.513, 0.833, 0.9533], ["O", 0.9964, 0.7432, 0.926], ["Mg", 0.4065, 0.886, 0.772], ["Mg", 0.752, 0.2527, 0.9328], ["O", 0.3524, 0.1739, 0.9645], ["Mg", 0.3317, 0.4917, 0.9435], ["N", 0.3964, 0.0157, 0.8365], ["Mg", 0.9795, 0.4729, 0.8977], ["Mg", 0.5314, 0.4262, 0.7083], ["Mg", 0.9872, 0.805, 0.6519], ["Mg", 0.4672, 0.1267, 0.8764], ["O", 0.8111, 0.8269, 0.9197], ["O", 0.4849, 0.1539, 0.6738], ["O", 0.7546, 0.9779, 0.8817], ["O", 0.5064, 0.9809, 0.6269], ["Mg", 0.0024, 0.1983, 0.9407], ["O", 0.1857, 0.077, 0.8189], ["O", 0.6585, 0.3206, 0.9627], ["Si", 0.7409, 0.6697, 0.8302], ["O", 0.9008, 0.4674, 0.8557], ["Si", 0.0932, 0.6808, 0.9427], ["Si", 0.9052, 0.8079, 0.9432], ["Si", 0.0875, 0.138, 0.6478], ["Mg", 0.3078, 0.3227, 0.7792], ["Mg", 0.7497, 0.1309, 0.7568], ["O", 0.6532, 0.0547, 0.8259], ["O", 0.1496, 0.6202, 0.9169], ["Mg", 0.0268, 0.7872, 0.7822], ["O", 0.0084, 0.6558, 0.6757], ["N", 0.7955, 0.0017, 0.7228], ["Mg", 0.3267, 0.0093, 0.9428], ["O", 0.6027, 0.3193, 0.8537], ["O", 0.9899, 0.9664, 0.9627], ["O", 0.8382, 0.3576, 0.68], ["O", 0.0252, 0.5936, 0.7789], ["O", 0.6535, 0.8387, 0.9672], ["Mg", 0.3376, 0.4757, 0.6517], ["Si", 0.4911, 0.8284, 0.6418], ["Mg", 0.0696, 0.3093, 0.7366], ["O", 0.9127, 0.5581, 0.7264], ["O", 0.7613, 0.6084, 0.8633], ["O", 0.1652, 0.3408, 0.9639], ["Mg", 0.508, 0.3527, 0.9444]]}, "definitions": "The barrier for holes is the channel's valence edge less the insulator's, and that for electrons is the insulator's conduction edge less the channel's. By our own rule, the glass's valence edge passes over one filled level for every 20 anions, which in oxides usually puts it 0.2 to 0.7 eV under the highest, and with nitrogen can put it further. Its conduction edge passes over up to as many empty levels that are spread over fewer than ten atoms.", "run_times": ["r²SCAN and HSE06 on the channel's crystal (8 atoms): 8 s on 16 vCPUs (Intel Xeon).", "melt, quench and vibrations of the glass with PET-MAD, 6 runs (128 atoms): 2,172 to 3,231 s each on 4 vCPUs (AMD EPYC).", "r²SCAN relaxation of the glass in the DFT code, 6 runs (128 atoms): 153 to 487 s each on 16 vCPUs (AMD EPYC, Intel Xeon).", "levels of the glass in the DFT code, once with HSE06 and twice with dielectric-dependent PBE0, 6 runs (128 atoms): 272 to 556 s each on 16 vCPUs (AMD EPYC).", "melt and quench of the insulator on the channel with PET-MAD, 10 runs (296 atoms): 1,374 to 2,069 s each on 16 vCPUs (AMD EPYC).", "r²SCAN relaxation of the stack in the DFT code, 10 runs (392 atoms): 215 to 770 s each on 16 vCPUs (AMD EPYC, Intel Xeon)."]}